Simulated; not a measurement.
{"fragment": "SiH3SiH2", "formula": "Si2H5", "covered_by": "N(CH3)2*, 5 in the cell, or 4.5 a nm²", "face": "Mo(110)", "about": "Part of a network of reactions for the thermal atomic layer deposition of Mo on itself. The slab was cut from the crystal at rev-vdW-DF2's lattice (a = 3.149 Å), and is 6.7 Å thick, with its lowest 50% of atoms held. In rev-vdW-DF2's tests of this slab with Cl, CO and an adatom, a finer k-mesh than the energies' moved an energy of adsorption by up to 0.03 eV (1.5%), a wider cell (where the site was the same) by 0.02 eV (0.8%), and more held layers by 0.02 eV (0.9%), where the percentages are of those energies' mean size. ", "method": "Plane-wave PAW DFT in our DFT code. rev-vdW-DF2 made the structures and vibrations, from starts that learned potentials proposed, and r²SCAN+rVV10, optB88-vdW and RPBE are single points on those structures. optB88-vdW is close kin to rev-vdW-DF2, so their agreement shows little. RPBE has no dispersion, so it binds large fragments too weakly, to the slab and to each other. A star marks what is adsorbed. Energies are electronic, with no zero-point energy unless they say so. PET-MAD ran with D3 dispersion. The slab is Mo64, with its lowest 32 atoms held, in a cell of 1.12 nm² by 25 Å, with a dipole correction. Its k-mesh is 2×2 shifted for structures and 3×3 for energies, which are extrapolated from a Gaussian smearing of 0.2 eV. Each energy had a search for lower electronic states. rev-vdW-DF2's also tested for a magnet, and the other methods have spin only where it found one. In a bond or a structure the slab's atoms are marked (s) and the layer's (l), and z is from the slab's highest atom under the layer alone. Atoms count as bonded within 1.22 times the sum of their covalent radii plus 0.1 Å, and hollows of different stacking aren't told apart. Wavenumbers are with the slab held still, so by the reduced mass the stretch of a bond to one of its atoms is too low, by up to about half where that atom is much the lighter. The layer is held still too, so the stretch of a heavy atom's bond to one of its light atoms can be several times too low. The layer's copies are spectators, and whatever the equation names is added to them. Every structure has that same count, which stay whole on the slab but are arranged anew, and its energy is taken against the layer alone, as its own search arranged it, which needn't be the lowest way. What is added can squeeze the spectators into the rest of a small cell, which can cost more than on a wide face at this coverage. Only a metal atom that is added, bare or in a complex, may bond to spectators, and not if one of its ligands is their like. Any other bond to one counts as another species, and so as another step. Whether such a layer would form, or last at a process's temperature, isn't tested here.", "the_layer_alone_in_rev-vdW-DF2": {"copies_by_their_bonds": {"N to 2 Mo": 3, "H to 1 Mo; N to 2 Mo": 2}}, "known_errors": ["Against 9 binding energies of H, O and small molecules on Ru, Rh and Ir, derived from measurements, the mean absolute error was 0.33 eV (29% of the mean size) in rev-vdW-DF2, 0.49 (43%) in r²SCAN+rVV10, 0.33 (29%) in optB88-vdW and 0.29 (25%) in RPBE. In rev-vdW-DF2, all of them were too strong. RPBE's error is mostly that of NH₃ and two alkanes, which it binds too weakly or not at all. In rev-vdW-DF2, 7 differences between them of over 0.2 eV (0.61 on average) were 25% off, and 100% had the right sign. So rev-vdW-DF2 missed our pass mark (0.2 eV and 25%, with differences under 50% off and 85% right in sign). Trends between faces are barely tested. No measured case had a halogen, a precursor or a large ligand, or was on Mo or a compound.", "That check is of clean faces. Among spectators only two values were checked, water's binding among O on Ru and CO's barrier to burning among O on Rh (with 0.44 of a layer, against the measured 0.5), and the mean absolute error was 0.18 eV (20% of the mean size) in rev-vdW-DF2, 0.33 (37%) in r²SCAN+rVV10, 0.18 (21%) in optB88-vdW and 0.27 (30%) in RPBE. These are too few for a pass.", "A lower arrangement may exist. A fragment that is no step's reactant has seldom had such a start.", "Of 161 random states and tops on covered faces, a search twice as long from another seed found one lower by over 0.1 eV for 29 (18%), by 1.12 eV at most, and only a higher one for 25. It found one for 1 of the 2 that had none.", "In 14 random cases with no spin in the narrower cells, VASP's r²SCAN+rVV10 gave the saddles' heights over their two ends within 0.008 eV of this program's on average (1.0% of their mean size), and 0.04 eV at worst."], "search": "The learned potential PET-MAD relaxed 56 starts, and then 64 changes to the lowest. Some were set aside, as it broke up (25 starts); it bonded to a spectator (1 start). Another learned potential relaxed the lowest again. DFT relaxed 4 of the proposed structures.", "reaction": "2 SiH4(g) → SiH3SiH2* + 1.5 H2(g)", "its_energy_eV": {"covered": {"rev-vdW-DF2": -1.32, "r²SCAN+rVV10": -1.54, "optB88-vdW": -1.21, "RPBE": -0.13, "range": "1.41 eV, 134% of their mean size (0.33 eV without RPBE)", "signs": "agree"}, "clean": {"rev-vdW-DF2": -2.25, "r²SCAN+rVV10": -2.47, "optB88-vdW": -2.1, "RPBE": -1.59}}, "rise_from_the_clean_face_eV": {"rev-vdW-DF2": 0.93, "r²SCAN+rVV10": 0.93, "optB88-vdW": 0.89, "RPBE": 1.47, "range": "0.58 eV, 55% of their mean size (0.04 eV without RPBE)", "signs": "agree"}, "in_rev-vdW-DF2": {"bonded": "Si to 4 Mo; H to 1 Mo (×2)", "bonded_on_the_clean_face": "Si to 3 Mo; H to 1 Mo (×2)", "bonds_to_the_slab_Å": {"Si1–Mo(s)": [2.51, 2.53, 2.59, 3.17], "H2–Mo(s)": [1.85], "H3–Mo(s)": [1.84]}, "own_bonds_Å": {"Si1–H2": 1.67, "Si1–H3": 1.72, "Si1–Si4": 2.38, "Si4–H5": 1.5, "Si4–H6": 1.5, "Si4–H7": 1.5}, "bader_charge_e": -0.59, "bader_charges_e": {"Si1": 0.58, "H2": -0.55, "H3": -0.51, "Si4": 1.85, "H5": -0.66, "H6": -0.66, "H7": -0.66}, "work_function_eV": {"the_layer_alone": 3.07, "with_it": 3.43}, "wavenumbers_cm-1": "97 110 191 203 217 244 461 478 494 499 515 850 914 918 1047 1164 1454 1468 2104 2112 2119", "to_the_nearest_spectators_Å": ["H3–H(l) 2.18", "Si1–H(l) 2.51", "Si4–H(l) 2.66"], "structure_Å": "Si1 0.00 0.00 1.55; H2 -0.64 -1.54 1.50; H3 -1.46 0.91 1.56; Si4 0.05 0.05 3.93; H5 1.39 0.46 4.44; H6 -0.95 1.04 4.47; H7 -0.26 -1.27 4.55; Mo(s) -0.54 -1.58 -0.35; Mo(s) -1.48 1.09 -0.27; Mo(s) 2.17 -1.51 -0.20; Mo(s) 1.29 0.99 -0.36; H(l) -3.38 1.76 2.17; H(l) 1.40 1.96 2.27; H(l) 1.98 -1.65 3.27"}, "doubts": ["Some of these results are doubtful; see the notes after them."], "notes_on_the_results": {"doubts": ["In rev-vdW-DF2 2 of 4 starts of SiH3SiH2* didn't stay as they were. The lowest of those became SiH3SiH* + H*, 0.48 eV below the given state, which may be short-lived."]}, "run_times": ["a search for a fragment's layers with the learned potential PET-MAD (136 atoms): 2,316 s on 16 vCPUs (AMD EPYC).", "anneals by molecular dynamics, and relaxations with a learned potential, and not DFT (109 atoms): 113 s on one shared H100.", "relaxations with a learned potential, and not DFT, 2 runs (109 to 116 atoms): 1 to 2 s each on one shared H100.", "rev-vdW-DF2 relaxation of a slab in our DFT code, 9 runs (109 to 116 atoms): 74 to 246 s each on 16 vCPUs (AMD EPYC).", "rev-vdW-DF2 single point on a slab in our DFT code, with a search for lower electronic states, 3 runs (109 to 116 atoms): 50 to 493 s each on 16 vCPUs (AMD EPYC).", "a search for a fragment's poses with the learned potential PET-MAD (71 atoms): 104 s on 16 vCPUs (AMD EPYC).", "a search for a fragment's poses among spectators with the learned potential PET-MAD (116 atoms): 809 s on 16 vCPUs (AMD EPYC).", "r²SCAN+rVV10 single point on a slab in our DFT code, with a search for lower electronic states, 2 runs (109 to 116 atoms): 133 to 191 s each on 16 vCPUs (AMD EPYC).", "optB88-vdW single point on a slab in our DFT code, with a search for lower electronic states, 2 runs (109 to 116 atoms): 53 to 84 s each on 16 vCPUs (AMD EPYC).", "RPBE single point on a slab in our DFT code, with a search for lower electronic states, 2 runs (109 to 116 atoms): 45 to 67 s each on 16 vCPUs (AMD EPYC).", "rev-vdW-DF2 force constants of an adsorbate by finite differences in our DFT code, 2 runs (116 atoms): 368 to 533 s each on 16 vCPUs (AMD EPYC)."]}